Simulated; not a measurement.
{"formula": "C2H3KN8O2", "space_group": "P-1", "property": "dielectric response", "method": {"name": "r²SCAN perturbation theory for the field, and r²SCAN+rVV10 finite displacements for the vibrations, at 0 K", "program": "dft"}, "notes": ["Harmonic stretches of bonds to H lie several per cent above the real ones.", "Any group that turns in the real crystal, and would add to the static permittivity, is held here in one orientation.", "The indices and the reflectance, at normal incidence, hold well below the gap and above the vibrations, and the polarisability is by Clausius and Mossotti's relation. A single permittivity is a mean over directions, and the single index and the reflectance follow from the mean electronic permittivity. The principal indices are listed lowest first, and the birefringence is their spread.", "Tensors have x along a and y in the plane of a and b, and a Born tensor is that of the atom at its site's listed position, with a row for each direction of the field. An element's sites are numbered in the structure's order.", "The listed frequencies are harmonic, at Γ and transverse, with each degenerate set given once. Stability away from Γ wasn't calculated.", "The remaining notes are on the crystal's structure and ground state.", "The gap in r²SCAN+rVV10 is typically 20 to 30% too narrow, by our tests."], "caution": "The crystal's structure or ground state is in some doubt; see the notes after the results.", "structure": {"cell": {"a": 4.584, "b": 6.789, "c": 11.375, "alpha": 83.32, "beta": 86.68, "gamma": 74.77}, "sites": [["K", "2i", 0.0827, 0.2133, 0.1132], ["C", "2i", 0.411, 0.7886, 0.5309], ["C", "2i", 0.4933, 0.2531, 0.6771], ["O", "2i", 0.2426, 0.3794, 0.8863], ["O", "2i", 0.3624, 0.8191, 0.0261], ["N", "2i", 0.2197, 0.3715, 0.6593], ["N", "2i", 0.2294, 0.8797, 0.616], ["N", "2i", 0.3312, 0.3339, 0.4262], ["N", "2i", 0.3304, 0.8239, 0.4141], ["N", "2i", 0.3581, 0.3183, 0.3092], ["N", "2i", 0.364, 0.8109, 0.2178], ["N", "2i", 0.3823, 0.808, 0.7156], ["N", "2i", 0.4981, 0.2544, 0.8805], ["H", "2i", 0.0889, 0.4284, 0.7281], ["H", "2i", 0.1218, 0.9282, 0.3951], ["H", "2i", 0.1439, 0.4061, 0.5751]], "relaxed_in": "r²SCAN+rVV10", "starting_structure": "a measured one from the Crystallography Open Database"}, "values": {"static_permittivity": 4.79, "electronic_permittivity": 2.87, "ionic_permittivity": 1.91, "refractive_index": 1.7, "principal_refractive_indices": [1.425, 1.705, 1.919], "birefringence": 0.494, "reflectance_below_the_gap": 0.067, "electronic_polarisability_Å3_per_formula_unit": 15.6, "static_permittivity_tensor": [[4.18, -1.0, 0.15], [-1.0, 4.49, 0.22], [0.15, 0.22, 5.69]], "electronic_permittivity_tensor": [[2.52, -0.43, 0.07], [-0.43, 2.45, 0.19], [0.07, 0.19, 3.65]], "born_charges_e": [{"site": "K", "mean": 1.35, "tensor": [[1.21, -0.11, -0.03], [-0.09, 1.19, 0.09], [0.04, 0.02, 1.66]]}, {"site": "C1", "mean": 0.7, "tensor": [[0.38, -0.06, 0.23], [0, 0.35, -0.03], [0.3, -0.05, 1.37]]}, {"site": "C2", "mean": 1.82, "tensor": [[1.42, -0.7, -0.1], [-0.65, 1.21, 0.43], [0.05, 0.3, 2.84]]}, {"site": "O1", "mean": -1.11, "tensor": [[-1.11, 0.72, 0.11], [0.83, -1.08, -0.17], [0.45, -0.48, -1.14]]}, {"site": "O2", "mean": -1.41, "tensor": [[-0.84, 0.26, -0.52], [0.23, -0.61, 0.14], [-0.88, 0.53, -2.78]]}, {"site": "N1", "mean": -1.05, "tensor": [[-1.26, 0.51, -0.15], [0.55, -0.98, 0.06], [-0.04, 0, -0.91]]}, {"site": "N2", "mean": -0.59, "tensor": [[-0.77, 0.39, -0.39], [0.45, -0.66, 0.35], [0.1, -0.15, -0.34]]}, {"site": "N3", "mean": -0.56, "tensor": [[-0.56, 0.25, 0.14], [0.18, -0.5, -0.22], [-0.05, 0.02, -0.61]]}, {"site": "N4", "mean": -1.25, "tensor": [[-1.04, 0.55, 0.12], [0.59, -0.92, -0.3], [0.28, -0.47, -1.79]]}, {"site": "N5", "mean": -0.41, "tensor": [[-0.49, 0.11, -0.24], [0.12, -0.4, 0.22], [-0.15, 0.07, -0.33]]}, {"site": "N6", "mean": -1.36, "tensor": [[-0.52, 0.18, -0.05], [0.19, -0.58, -0.32], [0.12, -0.41, -2.98]]}, {"site": "N7", "mean": -0.24, "tensor": [[-0.02, -0.22, 0.41], [-0.27, -0.14, -0.37], [0.07, -0.09, -0.56]]}, {"site": "N8", "mean": 2.3, "tensor": [[1.33, -1.01, 0.31], [-1.14, 1.17, 0.27], [-0.19, 0.63, 4.41]]}, {"site": "H1", "mean": 0.51, "tensor": [[0.57, -0.12, -0.02], [-0.15, 0.49, 0.02], [0.02, -0.05, 0.46]]}, {"site": "H2", "mean": 0.77, "tensor": [[1.21, -0.69, 0.13], [-0.76, 1.01, -0.15], [-0.14, 0.12, 0.1]]}, {"site": "H3", "mean": 0.51, "tensor": [[0.49, -0.07, 0.07], [-0.09, 0.45, -0.02], [0.01, 0.01, 0.6]]}], "infrared_active_frequencies_cm-1": [63, 83, 115, 133, 136, 148, 160, 167, 194, 196, 226, 318, 341, 403, 419, 492, 633, 682, 719, 733, 741, 763, 777, 782, 859, 942, 979, 1048, 1051, 1098, 1125, 1149, 1167, 1239, 1324, 1361, 1377, 1474, 1510, 1536, 1653, 1661, 2910, 3385, 3596], "permittivity_that_each_adds": [0.06, 0.24, 0.11, 0.12, 0.13, 0.14, 0.14, 0.13, 0.04, 0.24, 0.01, 0.01, 0.01, 0.0, 0.03, 0.04, 0.09, 0.01, 0.0, 0.01, 0.0, 0.01, 0.0, 0.0, 0.01, 0.01, 0.0, 0.0, 0.0, 0.0, 0.0, 0.0, 0.01, 0.0, 0.15, 0.04, 0.04, 0.01, 0.0, 0.0, 0.01, 0.03, 0.04, 0.0, 0.0], "other_optical_frequencies_cm-1": [66, 77, 79, 96, 124, 133, 144, 151, 153, 164, 172, 183, 197, 248, 308, 342, 385, 418, 480, 619, 686, 717, 723, 739, 767, 772, 781, 842, 926, 980, 1037, 1081, 1099, 1130, 1147, 1162, 1237, 1348, 1372, 1411, 1472, 1503, 1521, 1638, 1670, 2884, 3406, 3599], "highest_polar_longitudinal_frequency_cm-1": 3601}, "ground_state": {"method": "r²SCAN+rVV10", "program": "dft", "energy_above_hull_meV_per_atom": 365, "magnetic_order": "none"}, "notes_on_the_results": {"notes": ["Of the 1.91 that the ions add to the mean permittivity, 0.24 comes from the vibration at 196 cm⁻¹ (kinetic energy 63% N and 23% O) and 0.24 from that at 83 cm⁻¹ (50% N, 27% O and 16% K). The polar vibrations' mean frequency, weighted by what each adds and taken over inverse squares, is 151 cm⁻¹. That leaves out those under 83 cm⁻¹, which together add only 0.06.", "The lowest optical vibration's kinetic energy is 41% N, 34% O and 16% K, and the highest one's 91% H.", "The structure's symmetry forbids piezoelectricity.", "The remaining notes are on the crystal's structure and ground state.", "Its volume ends 5% smaller than in the measured structure from which it began."], "on_the_method": {"known_error": "In our tests against measurements, in r²SCAN, electronic permittivities of main-group and closed-shell compounds were typically 4% too high (65 crystals), and static ones under 20 were 4% off (85, mostly measured at room temperature), but no tested crystal was molecular or hydrogen-bonded."}}, "run_times": {"this_property": ["r²SCAN+rVV10 finite-difference Γ-point phonons with their ground state (32 atoms, 48 k-points): 6.3 min on 16 vCPUs (AMD EPYC).", "r²SCAN DFPT permittivity and Born charges with their ground state (32 atoms, 48 k-points, further k-points of its own for the field's response): 17 s on 16 vCPUs (AMD EPYC).", "Together these used 1.7 vCPU-hours."]}}